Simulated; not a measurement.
{"formula": "PbSe", "space_group": "Cmcm", "property": "Seebeck coefficient against doping and temperature", "of": {"carriers": "holes"}, "method": {"name": "Boltzmann equation at a constant relaxation time, on r²SCAN's bands with spin–orbit coupling and without rVV10", "program": "The DFT code and BoltzTraP2 26.3.1", "known_error": "In our tests on 18 doped crystals with gaps under 1 eV in r²SCAN, it missed 76 measured coefficients by 24 μV/K in the median, and nine in ten by under 100."}, "notes": ["BoltzTraP2 interpolated the bands from 565 k-points that symmetry leaves distinct, and misses further points near the edges by about 1 meV.", "Each mass is that of one parabolic band with as many holes and the same conductivity or Seebeck coefficient. Those are of the holes alone, and count the undoped crystal's own among them.", "The values without an axis are for grains of all orientations side by side.", "While one sign of carrier conducts, the coefficient depends on how the relaxation time changes with energy, and not on its length. The second set of values has scattering in proportion to the density of states, which in doped crystals missed measurements by more, nearly always falling short, and sometimes had the wrong sign.", "Doping only moves the Fermi level in the static crystal's bands, which is crude at 10²¹ per cm³. Phonon drag and polarons are left out, and whether the crystal can be so doped or so heated isn't calculated.", "The remaining notes are on the crystal's structure and ground state.", "A real form can lie above another if it is made at high pressure or temperature. DFT can also misrank two forms, as r²SCAN puts rutile above anatase, and hcp Co above bcc.", "Without spin–orbit coupling, the gap in r²SCAN+rVV10 of a compound of Pb, Bi or Po can be far wider than the real one, as it is in PbTe and Bi₂Te₃.", "With spin–orbit coupling a gap in r²SCAN+rVV10 is usually too narrow, so it needn't be nearer the real one than the gap without."], "caution": "Some of these results are doubtful; see the notes after them.", "structure": {"cell": {"a": 4.276, "b": 11.998, "c": 4.431}, "sites": [["Pb", "4c", 0, 0.1284, 0.25], ["Se", "4c", 0, 0.3624, 0.25]], "relaxed_in": "r²SCAN+rVV10", "starting_structure": "a calculated one from the Materials Project"}, "values": {"net_doping_per_cm3": [1e+18, 1e+19, 1e+20, 1e+21], "seebeck_coefficient_microvolt_per_K": {"300 K": [486, 294, 128, 45], "600 K": [587, 395, 208, 88], "900 K": [192, 443, 275, 129]}, "seebeck_coefficient_with_scattering_by_density_of_states_microvolt_per_K": {"300 K": [382, 199, 77, -26], "600 K": [501, 312, 137, -6], "900 K": [90, 350, 187, 27]}, "seebeck_coefficient_by_axis_microvolt_per_K": {"a": {"300 K": [491, 299, 130, 41], "600 K": [590, 395, 207, 80], "900 K": [430, 454, 271, 122]}, "b": {"300 K": [491, 300, 135, 69], "600 K": [558, 415, 232, 121], "900 K": [-521, 243, 308, 161]}, "c": {"300 K": [480, 289, 125, 48], "600 K": [585, 393, 208, 94], "900 K": [259, 449, 278, 133]}}, "conductivity_over_relaxation_time_1e18_per_ohm_m_s": {"300 K": [0.14, 1.4, 12, 72], "600 K": [0.11, 1.1, 10, 67], "900 K": [0.25, 0.89, 8.2, 59]}, "conductivity_over_relaxation_time_by_axis_1e18_per_ohm_m_s": {"a": {"300 K": [0.21, 2.1, 20, 110], "600 K": [0.18, 1.8, 16, 100], "900 K": [0.31, 1.4, 13, 89]}, "b": {"300 K": [0.012, 0.11, 1.1, 8.7], "600 K": [0.011, 0.1, 0.98, 8.5], "900 K": [0.13, 0.11, 0.88, 7.8]}, "c": {"300 K": [0.19, 1.9, 16, 95], "600 K": [0.15, 1.5, 14, 90], "900 K": [0.31, 1.2, 11, 80]}}, "undoped_seebeck_coefficient_microvolt_per_K": {"600 K": 64, "900 K": 3}, "undoped_seebeck_coefficient_with_scattering_by_density_of_states_microvolt_per_K": {"600 K": -99, "900 K": -68}, "undoped_seebeck_coefficient_by_axis_microvolt_per_K": {"a": {"600 K": 444, "900 K": 324}, "b": {"600 K": -736, "900 K": -576}, "c": {"600 K": 88, "900 K": 86}}, "undoped_conductivity_over_relaxation_time_1e18_per_ohm_m_s": {"600 K": 0.011, "900 K": 0.23}, "undoped_conductivity_over_relaxation_time_by_axis_1e18_per_ohm_m_s": {"a": {"600 K": 0.013, "900 K": 0.24}, "b": {"600 K": 0.0065, "900 K": 0.18}, "c": {"600 K": 0.015, "900 K": 0.28}}, "undoped_carriers_of_each_sign_per_cm3": {"600 K": 5.5e+16, "900 K": 1.4e+18}, "fermi_level_below_the_valence_band_top_eV": {"300 K": [-0.07, -0.01, 0.08, 0.27], "600 K": [-0.22, -0.1, 0.04, 0.25], "900 K": [-0.34, -0.22, -0.03, 0.21]}, "conductivity_mass_in_electron_masses": {"300 K": [0.2, 0.21, 0.23, 0.39], "600 K": [0.25, 0.25, 0.27, 0.42], "900 K": [0.32, 0.33, 0.34, 0.48]}, "seebeck_mass_in_electron_masses": {"300 K": [0.94, 0.97, 1.1, 1.5], "600 K": [1.1, 1.1, 1.1, 1.6], "900 K": [1.3, 1.3, 1.3, 1.6]}, "highest_power_factor_over_relaxation_time_1e10_W_per_m_K2_s": {"300 K": 21, "600 K": 52, "900 K": 97}, "doping_at_that_power_factor_per_cm3": {"300 K": 8e+19, "600 K": 1e+21, "900 K": 1e+21}, "seebeck_coefficient_at_that_power_factor_microvolt_per_K": {"300 K": 143, "600 K": 88, "900 K": 129}, "with_a_coefficient_of_at_least_100_microvolt_per_K": {"highest_power_factor_over_relaxation_time_1e10_W_per_m_K2_s": {"600 K": 49}, "doping_at_that_power_factor_per_cm3": {"600 K": 3e+20}, "seebeck_coefficient_at_that_power_factor_microvolt_per_K": {"600 K": 145}}, "gap_of_these_bands_eV": 0.71}, "ground_state": {"method": "r²SCAN+rVV10", "program": "dft", "energy_above_hull_meV_per_atom": 35, "magnetic_order": "none"}, "notes_on_the_results": {"notes": ["The undoped crystal's own electrons and holes change the coefficient by 10 μV/K or more up to 10¹⁹ per cm³ at 900 K, and the second set's often at heavier doping and lower temperature too. Those values hang on the gap, and on giving electrons and holes the same relaxation time. r²SCAN usually makes a gap too narrow. HSE06 gives these bands a gap of 0.88 eV.", "The bands have a gap of 0.71 eV, against a gap of 1.18 eV without spin–orbit coupling.", "Within 0.3 eV of their top, the valence bands have maxima at a point near k = (0, 1, 0.38) (2 valleys), at a point near k = (0.41, 0.01, 0) (2 valleys, 0.02 eV lower) and at a point near k = (0.22, 0.99, 0.29) (4 valleys, 0.27 eV lower). Here k is in the reciprocal axes of the conventional cell. Valleys with a barrier of under 15 meV between them count as one.", "The undoped values hang on the gap, and the coefficient above all on the assumption that electrons and holes have the same relaxation time. At 600 and 900 K the two sets disagree even in its sign, so the bands alone don't settle it. At 600 K they hold only for a perfect crystal, since a real one's defects can outnumber so few carriers. At 300 K the gap is too wide for the sums to give them.", "The highest power factor is sought among the dopings of 10¹⁷ to 10²¹ per cm³ that give the coefficient the carriers' own sign, and leave the Fermi level within 0.5 eV of the gap. At 600 and 900 K it is still rising at one of those limits. At 600 K its coefficient is under 100 μV/K in size, so the carriers' own conduction of heat would leave a poor thermoelectric.", "The remaining notes are on the crystal's structure and ground state.", "The crystal lies 35 meV per atom above another structure of this formula, a measured one (COD 9011360) in space group Fm-3m."]}, "run_times": {"this_property": ["r²SCAN single point, 2 runs (4 atoms): 4 s (72 k-points) and 9 s (420 k-points) on 4 vCPUs (Intel Xeon 6975P-C).", "r²SCAN single point with band energies, 2 runs (4 atoms, 72 k-points): 5 s (bands at 40 k-points) and 11 s (bands at 104 k-points) on 4 vCPUs (Intel Xeon 6975P-C).", "r²SCAN+SOC single point with band energies (4 atoms, 72 k-points, bands at 80 k-points): 5 s on 16 vCPUs (AMD EPYC).", "r²SCAN+SOC single point with band energies, 2 runs (4 atoms, 72 k-points): 35 s (bands at 272 k-points) and 43 s (bands at 249 k-points) on 4 vCPUs (Intel Xeon).", "BoltzTraP2, band interpolation and Boltzmann transport (4 atoms, 6 bands, 565 irreducible k-points): 6 s on 4 vCPUs (AMD EPYC).", "BoltzTraP2, band interpolation and search for valleys (4 atoms, 6 bands, 565 irreducible k-points): 6 s on 4 vCPUs (Intel Xeon).", "Together these used 9.3 vCPU-minutes."]}}